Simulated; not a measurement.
{"formula": "Sr4PdBi8", "space_group": "Pmm2", "property": "orbital make-up of the electronic states", "method": {"name": "r²SCAN+rVV10, with Löwdin's projections of the states", "program": "our DFT code", "known_error": "In our tests on 61 crystals, our DFT code and VASP agreed within 0.05 eV on a centre and 1 point on a share nine times in ten, but another choice of orbitals often changes a share by 10 to 60% of itself, and typically moves a centre by 0.1 eV, or by 0.3 for an early metal's d and 0.7 for a metal's p."}, "notes": ["Our DFT code projects the states on free atoms' orbitals, made orthogonal by Löwdin's method, and our own script averages over energy, so counts and shares are approximate.", "A shell's centre is the mean energy of the middle 80% of its filled states, over all its element's atoms, and its marks are the means around their 10% and 90% points. Its count includes its share of the bonds, so a formally empty shell has one too.", "Energies are from the Fermi level, and states are counted down to −12 eV, or −17 for Bi 6s and Bi 6p. A shell may have gaps between its marks, so its centre is a mean and needn't be a level. Weight in a distant band can pull a mark far out, and the centre too.", "Densities of states are of both spins, and are converged to about 5%, except beside narrow peaks and in dips. Those at the Fermi level are averaged over about 0.1 eV, so beside a steep edge they take in its tail.", "The rest of the states lies in shells that aren't named, such as most elements' outer s, or in no orbital, as between the atoms. Most metals' empty p shells aren't projected on, so their neighbours' counts and shares take in part of that weight.", "The empty d shell of Sr is projected on for the shares, and not for the counts.", "The d shell of Sr is wide enough to take in part of the neighbours' states, so its weight at the Fermi level can be too high.", "These states are calculated without spin–orbit coupling, which would split Bi 6p."], "values": {"filled_shells": {"Pd 4d": {"electrons_per_atom": 9.4, "centre_eV": -3.36, "lower_mark_eV": -4.5, "upper_mark_eV": -1.7}, "Bi 6s": {"electrons_per_atom": 1.9, "centre_eV": -10.96, "lower_mark_eV": -12.2, "upper_mark_eV": -7.3}, "Bi 6p": {"electrons_per_atom": 3.7, "centre_eV": -2.52, "lower_mark_eV": -5.0, "upper_mark_eV": -0.8}}, "states_at_the_fermi_level_per_eV_per_atom": 0.35, "mean_states_per_eV_per_atom_in_ranges_from_the_fermi_level": {"−1.5 to 0 eV": 0.49, "−0.3 to 0 eV": 0.31, "0 to 0.3 eV": 0.36, "0 to 1.5 eV": 0.48}, "shares_at_the_fermi_level_percent": {"Bi 6p": 68, "Sr 4d": 17, "Pd 4d": 6, "Bi 6s": 5, "the rest": 5}, "states_at_the_fermi_level_per_eV_per_atom_of_its_element": {"Sr 4d": 0.19, "Pd 4d": 0.26, "Bi 6s": 0.029, "Bi 6p": 0.38}}, "structure": {"cell": {"a": 4.68, "b": 4.893, "c": 18.135}, "sites": [["Sr", "1a", 0, 0, 0], ["Sr", "1b", 0, 0.5, 0.4845], ["Sr", "1c", 0.5, 0, 0.1969], ["Sr", "1d", 0.5, 0.5, 0.6979], ["Pd", "1a", 0, 0, 0.7783], ["Bi", "1a", 0, 0, 0.3473], ["Bi", "1a", 0, 0, 0.6284], ["Bi", "1b", 0, 0.5, 0.1577], ["Bi", "1b", 0, 0.5, 0.8558], ["Bi", "1c", 0.5, 0, 0.5123], ["Bi", "1c", 0.5, 0, 0.8547], ["Bi", "1d", 0.5, 0.5, 0.0387], ["Bi", "1d", 0.5, 0.5, 0.3335]], "relaxed_in": "r²SCAN+rVV10", "starting_structure": "a calculated one from the Alexandria database"}, "ground_state": {"method": "r²SCAN+rVV10", "program": "our DFT code", "energy_above_hull_meV_per_atom": 26, "magnetic_order": "none"}, "notes_on_the_results": {"notes": ["Within 1.5 eV of the Fermi level the density of states, per eV and atom and averaged over about 0.1 eV, is highest (0.67) at the lower end of that range. Within 1.5 eV of the Fermi level it is lowest (0.28) at −0.25 eV."]}, "run_times": {"this_property": ["Our DFT code, r²SCAN+rVV10 single point with density of states, 2 runs (13 atoms, 168 k-points, 784-point k-mesh for the density of states): 1.9 min each on 16 vCPUs (AMD EPYC).", "Of these, the runs added for the analysis of the shells (methods run: r²SCAN+rVV10) used 30 vCPU-minutes.", "Of these, the runs added for the analysis of the Fermi level (methods run: r²SCAN+rVV10) used 30 vCPU-minutes.", "A calculation may also rest on runs that weren't added for it."]}}